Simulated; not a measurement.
{"subject": "Segregation of Al in place of Si to the coincidence interface of Si-terminated CoSi2(111) with bcc Ta(110)", "series": ["Guests in place of Si at the coincidence interface of Si-terminated CoSi2(111) with bcc Ta(110), in which the guest changes", "Al in place of Si at the interfaces of CoSi2 (fluorite), in which the other material or the faces that meet changes"], "method": "Plane-wave PAW r²SCAN, at a cutoff of 510 eV, with no spin–orbit coupling, zero-point energy or entropy. The periodic cell has 184 sites and one guest for every 1.22 nm² of the interface, 9.9 Å from its images. Its size is fixed, and its second interface, whose atoms are held, is 12.5 Å away across the CoSi2. The learned potential PET-MAD proposed forms at the interface from 65 starts. r²SCAN relaxed 6 of those forms, mostly the likeliest to be lowest. The perfect crystal, in a cell of 96 sites, was searched likewise. Throughout, the perfect crystal included, the guest replaces one Si atom. It may prefer another sort of site, which isn't compared here. A guest beside a vacancy wasn't tried, and a large one may lie lower there. Nor was it tried on the sites of the Ta or inside that, where it may lie lower. Relaxations ran to 0.015 eV/Å, looser than the program's default, on 4 k-points with a Gaussian smearing of 0.25 eV. Each energy is a single point on 23 k-points, at a smearing of 0.15 eV, with a search for lower electronic states, extrapolated to no smearing. In those the program solves a few k-points and interpolates to the rest, which isn't its default, and the search's trials take a coarser mesh. The other cells' meshes are about as dense. The other methods are such single points on r²SCAN's lowest structures, scaled to their own volume of CoSi2: PBEsol (390 eV, lengths × 0.9993) and RPBE (390 eV, lengths × 1.0144). Neighbours are an element's atoms up to 1.25 times as far as its nearest. A segregation energy is a form's energy less that of the guest's lowest form in the perfect crystal, so a negative one means that the interface binds it. Whether the guest would dissolve or precipitate isn't tested.", "known_errors": "In our tests on 6 cases at interfaces, twice the area moved the lowest segregation energy by 0.04 eV on average (8% of the mean size, and at most 0.11 eV), and the change in the work of separation by 0.07 eV on average (8% of the mean size, and at most 0.18 eV). Harder searches on other potentials found a form over 0.05 eV lower, in the bulk or at the interface, in none of 20 random cases, and on the faces in 4 of 20. None of those tests had a compound wire or SiO2. ", "lab_check": "Too few measurements could be compared to pass or fail our segregation energies at interfaces. Against the only one, a loosely measured enthalpy at Al's interface with Al₂O₃, r²SCAN bound the guest too weakly, by 57% of the measured size.", "clean_interface": {"method": "r²SCAN", "surface_cells_of_wire_and_partner": [5, 8], "angle_between_their_shortest_lattice_vectors_deg": 24.7, "wire_strain_percent": 0, "partner_principal_strains_percent": [0.5, -1.5], "wire_thickness_A": 12.5, "partner_thickness_A": 9.2, "wire_atoms_in_a_full_layer": 30, "wire_atoms_added_at_the_interface": 0, "wires_outer_layers": [{"atoms": 30, "spacing_from_the_partners_first_layer_A": 2.74}], "pairs_across_the_interface": {"Co-Ta": {"shortest_A": 2.75, "within_3.55_A": {"pairs_per_nm2": 21.3, "mean_A": 3.1}}, "Si-Ta": {"shortest_A": 2.46, "within_3.37_A": {"pairs_per_nm2": 26.2, "mean_A": 2.78}}}, "a_layer_of_the_wire": "It has 3 planes, over which its values are means. The outermost plane is 2.08 Å from the partner's first layer.", "work_of_separation_J_m2": 3.91, "work_of_parting_one_layer_within_the_wire_J_m2": 3.05, "found_by": "learned potentials' searches over translations and the number of the wire's formula units, with the lowest forms relaxed in r²SCAN. The orientation and termination were chosen, and the interface was kept sharp."}, "in_the_perfect_crystal": [{"form": "in place of Si", "r²SCAN": {"site_without_the_guest": {"neighbours": "4 Co at a mean 2.30 Å and 6 Si at a mean 2.66 Å", "Voronoi_volume_A3": 13.5}, "guest_to_neighbours_A": {"Co": [2.37, 2.37, 2.37, 2.37], "Si": [2.65, 2.66, 2.66, 2.66, 2.66, 2.66]}, "guest_Voronoi_volume_A3": 13.9, "largest_move_of_the_host_A": 0.07, "guest_Bader_charge_e": 2.2}}], "at_the_interface": [{"form": "in place of Si, 2.4 Å from the plane", "such_places_per_nm2": 1.63, "r²SCAN": {"site_without_the_guest": {"neighbours": "4 Co at a mean 2.34 Å and 6 Si at a mean 2.64 Å", "Voronoi_volume_A3": 13.3}, "guest_to_neighbours_A": {"Co": [2.36, 2.38, 2.41, 2.5], "Si": [2.54, 2.6, 2.63, 2.66, 2.68, 2.72]}, "guest_Voronoi_volume_A3": 13.8, "largest_move_of_the_host_A": 0.1, "guest_Bader_charge_e": 2.2, "segregation_energy_eV": -0.35}}, {"form": "in place of Si, 2.4 Å from the plane", "such_places_per_nm2": 1.63, "r²SCAN": {"site_without_the_guest": {"neighbours": "4 Co at a mean 2.33 Å and 6 Si at a mean 2.65 Å", "Voronoi_volume_A3": 13.4}, "guest_to_neighbours_A": {"Co": [2.36, 2.4, 2.4, 2.49], "Si": [2.52, 2.6, 2.61, 2.65, 2.7, 2.79]}, "guest_Voronoi_volume_A3": 13.8, "largest_move_of_the_host_A": 0.09, "guest_Bader_charge_e": 2.2, "segregation_energy_eV": -0.33}}, {"form": "in place of Si, 2.5 Å from the plane", "such_places_per_nm2": 1.63, "r²SCAN": {"site_without_the_guest": {"neighbours": "4 Co at a mean 2.36 Å and 6 Si at a mean 2.60 Å", "Voronoi_volume_A3": 13.1}, "guest_to_neighbours_A": {"Co": [2.35, 2.44, 2.48, 2.51], "Si": [2.47, 2.51, 2.53, 2.63, 2.7, 2.75]}, "guest_Voronoi_volume_A3": 13.6, "largest_move_of_the_host_A": 0.11, "guest_Bader_charge_e": 2.2, "segregation_energy_eV": -0.25}}, {"form": "in place of Si, 2.5 Å from the plane", "such_places_per_nm2": 1.63, "r²SCAN": {"site_without_the_guest": {"neighbours": "4 Co at a mean 2.33 Å and 6 Si at a mean 2.61 Å", "Voronoi_volume_A3": 13.0}, "guest_to_neighbours_A": {"Co": [2.35, 2.37, 2.38, 2.48], "Si": [2.51, 2.54, 2.61, 2.61, 2.64, 2.76]}, "guest_Voronoi_volume_A3": 13.5, "largest_move_of_the_host_A": 0.09, "guest_Bader_charge_e": 2.21, "segregation_energy_eV": -0.16}}, {"form": "in place of Si, 2.4 Å from the plane (the tightest site)", "such_places_per_nm2": 1.63, "r²SCAN": {"site_without_the_guest": {"neighbours": "4 Co at a mean 2.26 Å and 5 Si at a mean 2.55 Å", "Voronoi_volume_A3": 12.5}, "guest_to_neighbours_A": {"Co": [2.32, 2.33, 2.39, 2.4], "Si": [2.55, 2.55, 2.58, 2.58, 2.61, 2.97]}, "guest_Voronoi_volume_A3": 13.4, "largest_move_of_the_host_A": 0.21, "guest_Bader_charge_e": 2.2, "segregation_energy_eV": -0.04}}, {"form": "in place of Si, 1.1 Å from the plane (the roomiest site)", "such_places_per_nm2": 1.63, "r²SCAN": {"site_without_the_guest": {"neighbours": "3 Co at a mean 2.27 Å, 3 Si at a mean 2.60 Å and 2 Ta at a mean 2.66 Å", "Voronoi_volume_A3": 13.8}, "guest_to_neighbours_A": {"Co": [2.26, 2.37, 2.4], "Si": [2.48, 2.53, 2.82], "Ta": [2.55, 2.9]}, "guest_Voronoi_volume_A3": 14.6, "largest_move_of_the_host_A": 0.11, "guest_Bader_charge_e": 1.78, "segregation_energy_eV": 0.39}}], "lowest_form": {"segregation_energy_eV": {"r²SCAN": -0.35, "PBEsol": -0.34, "RPBE": -0.31}, "agreement": "The methods agree on the sign. In r²SCAN, PBEsol and RPBE the interface binds the guest. They span 0.04 eV, or 11% of the largest."}, "cohesion": {"method": "The cell is parted between its two materials by 13 Å of vacuum, with a dipole correction, and relaxed. The change in the work of separation is the guest's energy on the faces less that in its lowest form at the interface (Rice and Wang's measure), so a positive one strengthens it and a negative one embrittles it. This is ideal brittle parting, with no plasticity, and it matters only as far as the guest gathers there. r²SCAN relaxed 4 of the potential's forms on the faces. The two materials stay joined at the cell's second interface.", "lab_check": "This sort missed its lab check, of the sign of a guest's effect on adhesion. With the guest in the lowest form that counted on either face, r²SCAN (in some cases r²SCAN+rVV10) had the right sign in 12 of 13 cases where it lowers a measured adhesion, and in 6 of 11 where it raises one (3 of 11 before we found values on oxides' faces unsound, and stopped counting them). With the guest kept on the wire's face those were 9 of 13 and 9 of 11. Most of the measurements are loose, and a bare face can be far more reactive than a real one.", "with_the_guest_on_the_face_of_the_wire": {"form": "in place of Si, 2.9 Å beneath the outermost plane of the face of CoSi2", "r²SCAN": {"site_without_the_guest": {"neighbours": "4 Co at a mean 2.30 Å and 6 Si at a mean 2.66 Å", "Voronoi_volume_A3": 13.5}, "guest_to_neighbours_A": {"Co": [2.37, 2.38, 2.38, 2.38], "Si": [2.62, 2.64, 2.64, 2.66, 2.66, 2.71]}, "guest_Voronoi_volume_A3": 14.0, "largest_move_of_the_host_A": 0.11, "guest_Bader_charge_e": 2.21, "change_in_work_function_eV": 0.0, "segregation_energy_eV": -0.06}, "change_in_work_of_separation_eV_per_guest": {"r²SCAN": 0.29, "PBEsol": 0.29, "RPBE": 0.26}, "at_this_coverage": {"r²SCAN": {"J_m2": 0.04, "percent_of_the_clean_work": 1.0}}, "agreement": "The methods agree on the sign. In r²SCAN, PBEsol and RPBE it raises the work of this parting, which may not be the easiest. They span 0.03 eV, or 10% of the largest."}, "with_the_guest_on_the_face_of_the_other_material": "No form there counted, so there's no value, though that parting may be the easier one.", "notes_on_the_results": {"doubts": ["The clean CoSi2 parts more easily within itself, so this isn't where the joint would break, and its own atoms may also gain by staying on the other face."]}}, "structure": {"about": "The lowest form at the interface, relaxed in r²SCAN, in Å, from the guest outwards. The interface is normal to z.", "cell": [[-7.517, 6.51, 0.0], [-11.276, -6.51, 0.0], [-0.964, 0.366, 21.66]], "atoms": "Al 0.00 0.00 0.00; Co 0.04 -0.04 -2.36; Co 1.84 -1.11 1.03; Co -1.91 -1.14 0.92; Co -0.07 2.35 0.85; Si -1.85 1.07 1.38; Si 1.80 1.24 1.40; Si -1.83 -1.12 -1.52; Si 0.02 2.15 -1.56; Si 1.88 -1.12 -1.54; Si -0.02 -2.43 1.23; Si 3.52 0.05 0.01; Ta 0.13 1.28 3.39; Si -1.95 3.18 -0.18; Si 1.90 -3.23 -0.15; Si -3.77 0.02 -0.04; Si 1.95 1.04 -3.07; Si 1.86 3.29 -0.05; Ta -0.09 -1.49 3.50; Si -1.84 1.00 -3.18; Si 0.04 -2.20 -3.12; Si -2.12 -3.20 0.01; Co -0.21 -4.33 0.20; Ta -2.68 -0.37 3.40; Co -3.70 -0.04 -2.31; Ta 2.82 -0.01 3.39; Co -1.84 3.16 -2.47; Co 1.94 3.21 -2.31; Co -1.81 -3.36 -2.22; Co 3.83 -0.10 -2.22; Co 3.78 2.15 0.87; Co -3.86 2.14 0.93; Co 2.00 -3.27 -2.42; Si -3.73 2.12 -1.57; Si -3.89 -2.03 1.40; Si 3.80 2.13 -1.53; Si 0.02 -0.03 -4.63; Si 3.89 -2.11 1.40; Si -0.37 4.57 1.22; Si 0.17 -4.44 -1.92; Ta -2.45 2.58 3.36; Ta 2.45 -2.83 3.35; Si -3.69 -2.21 -3.06; Si 0.10 4.25 -3.21; Ta 2.97 2.88 3.40; Ta 0.45 4.08 3.49; Ta -0.20 -4.35 3.31; Ta -2.83 -3.25 3.37; Si 3.83 -2.23 -3.25; Co 5.43 -1.08 0.19; Co 1.78 5.41 0.92; Si -1.78 -5.34 1.38; Si 5.61 0.81 1.24; Co 1.97 1.07 -5.36; Co -5.72 -0.95 0.79; Co 0.01 -2.27 -5.41; Co -3.88 -4.33 0.97; Co -1.82 1.02 -5.52; Si 3.79 4.32 1.37; Ta -1.25 0.46 5.77; Si 1.91 5.38 -1.59; Si -3.68 -0.03 -4.64; Si -1.82 -3.31 -4.57; Si -5.62 -1.10 -1.58; Si 3.82 -0.05 -4.57; Si -3.76 -4.38 -1.54; Ta 1.36 -0.75 5.78; Si 1.96 3.23 -4.65; Si -1.82 3.19 -4.76; Si 1.97 -3.34 -4.71; Si 5.81 -1.18 -1.93; Si -6.00 1.29 1.21; Si 1.84 -1.10 -5.90; Ta -5.20 0.82 3.49; Ta 1.57 2.09 5.78; Ta -1.49 -2.38 5.76; Si -5.54 1.00 -3.21; Ta 5.45 -1.10 3.33; Si 5.61 3.27 -0.04; Si 3.80 4.26 -3.18; Si 5.68 1.06 -3.12; Si 0.10 2.08 -6.25; Si -1.78 -1.15 -6.24; Si -1.81 -5.48 -3.26; Ta -1.02 3.31 5.75; Ta -5.52 -1.97 3.41; Ta 5.54 1.77 3.50; Co -3.67 -2.18 -5.35; Ta 1.10 -3.59 5.74; Co 5.68 3.22 -2.30; Co 0.08 4.27 -5.52; Ta -3.82 1.71 5.76; Co 3.82 -2.18 -5.60; Ta 4.15 0.87 5.77; Ta -4.07 -1.16 5.78; Ta 3.93 -1.97 5.73; Si 7.52 0.03 -0.16; Si -3.68 2.10 -6.30; Si -7.61 -0.07 -0.19; Si 3.86 2.11 -6.24; Si 0.12 -4.41 -6.29; Ta 1.82 4.96 5.76; Co 5.65 0.99 -5.40; Co -7.48 -0.10 -2.48; Co -5.55 1.01 -5.52; Ta -1.71 -5.22 5.72; Co 3.82 4.27 -5.51; Si 5.66 3.23 -4.61; Si 2.09 1.05 -7.64; Si 0.12 -2.30 -7.67; Co 7.64 -0.01 -2.43; Co -1.82 -5.43 -5.60; Si -1.74 0.95 -7.77; Ta 4.39 3.72 5.77; Ta 0.17 1.29 8.09; Ta -4.28 -4.00 5.78; Ta -0.07 -1.57 8.09; Si -3.80 -4.35 -5.90; Co 2.21 -1.20 -8.03; Si -5.53 -1.18 -6.25; Si 1.96 5.35 -6.30; Ta -2.66 -0.36 8.08; Ta 2.74 0.06 8.12; Si 5.76 -1.15 -6.29; Si -3.55 -2.21 -7.64; Ta 8.08 0.44 3.34; Ta -2.41 2.51 8.06; Ta -8.09 -0.67 3.35; Ta -6.66 0.06 5.75; Co 0.19 1.94 -8.61; Si -7.45 -0.07 -4.76; Si 0.14 4.22 -7.79; Ta 6.75 -0.34 5.74; Ta 2.53 -2.78 8.07; Si 7.61 -0.08 -4.71; Co -1.65 -1.17 -8.74; Si 0.48 -0.31 -9.03; Ta 0.40 4.14 8.07; Ta 2.97 2.90 8.08; Si 4.11 -2.33 -7.83; Ta -2.89 -3.19 8.11; Ta -0.33 -4.42 8.05; Si -5.49 0.97 -7.79; Si 5.76 0.95 -7.67; Ta -5.23 0.88 8.07; Si 3.90 4.20 -7.77; Co -3.66 2.08 -8.70; Ta 5.31 -1.16 8.06; Si -1.52 -5.59 -7.83; Si 2.03 -3.09 -9.06; Co -3.43 -4.45 -8.03; Si -1.66 2.99 -9.22; Co 3.98 2.08 -8.74; Co 0.24 -4.47 -8.80; Si -3.67 -0.09 -9.19; Si 1.97 3.16 -9.19; Ta -5.46 -1.96 8.09; Si 3.78 -0.19 -9.21; Ta 5.57 1.69 8.10; Si -1.86 -3.44 -9.21; Co -5.44 -1.32 -8.61; Co 1.98 5.34 -8.70; Ta -1.29 0.53 10.35; Ta 1.23 -0.80 10.52; Co 5.87 -1.21 -8.80; Ta 1.61 2.02 10.48; Ta -1.41 -2.34 10.49; Ta -0.97 3.32 10.43; Ta 1.13 -3.67 10.33; Ta -3.82 1.72 10.43; Ta -4.03 -1.23 10.48; Si 6.12 2.95 -9.03; Ta 3.87 -1.91 10.46; Ta 4.23 0.91 10.49; Ta -8.05 -0.74 8.06; Ta 8.16 0.48 8.07; Ta 1.82 4.98 10.43; Si -7.30 -0.27 -9.22; Ta -1.77 -5.16 10.46; Ta 4.35 3.78 10.35; Si 7.67 0.17 -9.06; Ta -4.41 -4.06 10.52; Ta -6.61 0.06 10.43; Ta 6.76 -0.41 10.33"}, "run_times": ["relaxations with the learned potential PET-MAD, which propose the guest's sites, 3 runs (96 to 184 atoms): 41 to 696 s each on 16 vCPUs (AMD EPYC, Intel Xeon).", "r²SCAN relaxation, 2 runs (96 atoms): 70 to 95 s each on 8 vCPUs (AMD EPYC).", "r²SCAN single point, with a search for lower electronic states, in the DFT code, 2 runs (96 atoms): 477 to 539 s each on 8 vCPUs (AMD EPYC).", "PBEsol stresses of the perfect crystal, for its lattice, in the DFT code (3 atoms): 6 s on 16 vCPUs (AMD EPYC).", "PBEsol single point, with a search for lower electronic states, in the DFT code, 2 runs (96 atoms): 174 to 176 s each on 8 vCPUs (AMD EPYC).", "RPBE stresses of the perfect crystal, for its lattice, in the DFT code (3 atoms): 6 s on 16 vCPUs (AMD EPYC).", "RPBE single point, with a search for lower electronic states, in the DFT code, 2 runs (96 atoms): 163 to 285 s each on 8 vCPUs (AMD EPYC).", "r²SCAN relaxation, 8 runs (184 atoms): 307 to 623 s each on 16 vCPUs (AMD EPYC, AMD EPYC 9755, Intel Xeon 6975P-C).", "r²SCAN single point, with a search for lower electronic states, in the DFT code (184 atoms): 2,304 s on 16 vCPUs (AMD EPYC).", "r²SCAN single point, with a search for lower electronic states, in the DFT code, 9 runs (184 atoms): 64 to 116 s each on one H100.", "PBEsol single point, with a search for lower electronic states, in the DFT code, 3 runs (184 atoms): 43 to 46 s each on one H100.", "PBEsol single point, with a search for lower electronic states, in the DFT code, 2 runs (184 atoms): 32 to 48 s each on one H200.", "RPBE single point, with a search for lower electronic states, in the DFT code, 3 runs (184 atoms): 34 to 51 s each on one H100.", "RPBE single point, with a search for lower electronic states, in the DFT code, 2 runs (184 atoms): 38 to 48 s each on one H200.", "r²SCAN relaxation (184 atoms): 28 s on one H200.", "r²SCAN relaxation, 5 runs (184 atoms): 18 to 21 s each on one H100.", "r²SCAN single point, with a search for lower electronic states, in the DFT code (184 atoms): 106 s on one H200."]}